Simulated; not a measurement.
{"formula": "Zn3Sb2", "space_group": "C2/m", "property": "band gap", "method": {"name": "HSE06, without phonons or spin–orbit coupling, but for the values that name the coupling", "program": "our DFT code", "known_error": "In our tests HSE06 closed several narrow gaps, of up to 0.3 eV, and an optical one of 0.75 eV. A zero can also be false where the real crystal has a lower symmetry."}, "caution": "The crystal's structure or ground state is in some doubt; see the notes after the results.", "values": {"band_gap_eV": 0.0, "band_gap_with_spin_orbit_eV": 0.0}, "structure": {"cell": {"a": 16.453, "b": 4.404, "c": 7.574, "beta": 115.76}, "sites": [["Zn", "4i", 0.0398, 0, 0.3827], ["Zn", "4i", 0.2109, 0, 0.547], ["Zn", "4i", 0.3622, 0, 0.0239], ["Sb", "4i", 0.1382, 0, 0.8018], ["Sb", "4i", 0.3894, 0, 0.7106]], "relaxed_in": "r²SCAN+rVV10", "starting_structure": "a calculated one from the Open Quantum Materials Database"}, "ground_state": {"method": "r²SCAN+rVV10", "program": "our DFT code", "energy_above_hull_meV_per_atom": 23, "band_gap_eV": 0.0, "band_gap_with_spin_orbit_eV": 0.0, "magnetic_order": "none"}, "notes_on_the_results": {"notes": ["The bands touch, cross or nearly do, so any gap is under 0.05 eV.", "The band edges aren't followed once the gap has closed, so how far the bands overlap or have crossed is unknown.", "When HSE06 is made self-consistent with spin–orbit coupling, any gap is still under 0.05 eV.", "The remaining notes are on the crystal's structure and ground state.", "Only estimates put some other structures of this formula higher, so one may still be lower. They rest partly on stored DFT results in ABINIT's r²SCAN and our DFT code's r²SCAN, shifted by a fit to the scale of our DFT code's r²SCAN+rVV10, and partly on a structure that a learned potential relaxed, and DFT didn't.", "The ground state's bands, in r²SCAN+rVV10, touch or overlap only slightly, and that functional can close a real gap."]}, "run_times": {"this_property": ["Our DFT code, HSE06 single point with band energies (10 atoms, 72 k-points, bands at 6 k-points): 2.9 min on 16 vCPUs (AMD EPYC).", "Our DFT code, HSE06+SOC single point with band energies, 2 runs (10 atoms, 72 k-points): 3.8 min (bands at 2 k-points) and 3.9 min (bands at 5 k-points) on 32 vCPUs (AMD EPYC).", "Together these used 4.9 vCPU-hours."]}}